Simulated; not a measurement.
{"formula": "CaLaMg", "space_group": "I4mm", "property": "a calculation that gave no result", "of": {"calculation": "the spins' linear response", "settings": {"transition": "Néel", "functional": "r2SCAN"}}, "method": {"name": "the spins' linear response, for the crystal as relaxed in r²SCAN", "program": "dft"}, "caution": "The crystal's structure or ground state is in some doubt; see the notes after the results.", "structure": {"cell": {"a": 3.796, "c": 14.457}, "sites": [["Ca", "2a", 0, 0, 0], ["La", "2a", 0, 0, 0.2953], ["Mg", "2a", 0, 0, 0.6468]], "relaxed_in": "r²SCAN", "starting_structure": "a calculated one from the Alexandria database"}, "ground_state": {"method": "r²SCAN", "program": "dft", "energy_above_hull_meV_per_atom": 59, "magnetic_order": "antiferromagnetic", "kind_of_order_is_decided_in_this_method": false}, "notes_on_the_results": {"notes": ["The calculation in r²SCAN gave no ordering temperature. The response couldn't be completed, as happens where a moment dies on the finer mesh or the state is unstable, so there are no values.", "The remaining notes are on the crystal's structure and ground state.", "Another structure of this formula, one from Alexandria in space group P4/nmm, lies 33 meV per atom below the crystal.", "The magnetic order is undecided, since the lowest states are too close to rank with confidence. Only some starts reach its moments, and DFT often gives such a metal moments that the real one lacks, so this one's may not be real."]}, "run_times": {"this_calculation": ["r²SCAN single point (6 atoms, 72 k-points, spin-polarised, light settings): 10 s on 4 vCPUs (Intel Xeon).", "r²SCAN single point with exchange couplings, stopped by an error (6 atoms, 486 k-points, spin-polarised): 3.0 min on 16 vCPUs (Intel Xeon).", "Together these used 48 vCPU-minutes."]}}